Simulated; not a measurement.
{"series": "CH3N(C)CH3* → CH3N(C)CH2* + H*, on the clean faces of conductors", "what_changes": "the face", "about": "These values are gathered from the members' own records, and the series may have further members that aren't given here. A pair of members is compared in the methods that have both. The methods disagree on it if two put it in opposite orders, each by more than any stated margin, and it's otherwise too close to tell if one is within that margin. Signs are counted likewise. A percentage is null where the mean size is within the margin. Agreement between methods doesn't show that they're right.", "quantities": [{"quantity": "the reaction's energy, in eV", "methods_and_checks": ["Plane-wave PAW DFT. rev-vdW-DF2 made the structures and vibrations, from starts that learned potentials proposed, and r²SCAN+rVV10, optB88-vdW and RPBE are single points on those structures. optB88-vdW is close kin to rev-vdW-DF2, so their agreement shows little, and RPBE has no dispersion, so it binds large fragments too weakly. A star marks what is adsorbed. Each fragment is alone in its cell on a clean face, where a film that grows is crowded and rough. Energies are electronic, with no zero-point energy unless they say so. Against 9 binding energies of H, O and small molecules on Ru, Rh and Ir, derived from measurements, the mean absolute error was 0.33 eV (29% of the mean size) in rev-vdW-DF2, 0.49 (43%) in r²SCAN+rVV10, 0.33 (29%) in optB88-vdW and 0.29 (25%) in RPBE. In rev-vdW-DF2, all of them were too strong. RPBE's error is mostly that of NH₃ and two alkanes, which it binds too weakly or not at all. In rev-vdW-DF2, 7 differences between them of over 0.2 eV (0.61 on average) were 25% off, and 100% had the right sign. So rev-vdW-DF2 missed our pass mark (0.2 eV and 25%, with differences under 50% off and 85% right in sign). Trends between faces are barely tested. No measured case had a halogen, a precursor or a large ligand, or was on Mo or a compound."], "members": [{"member": "Co(0001)", "rev-vdW-DF2": 0.46, "r²SCAN+rVV10": 0.54, "optB88-vdW": 0.55, "RPBE": 0.91}, {"member": "CoAl(110)", "rev-vdW-DF2": 0.31, "r²SCAN+rVV10": 0.26, "optB88-vdW": 0.41, "RPBE": 0.49}, {"member": "Cu(111)", "rev-vdW-DF2": 1.12, "r²SCAN+rVV10": 1.08, "optB88-vdW": 1.16, "RPBE": 1.23}, {"member": "Rh(111)", "rev-vdW-DF2": 0.36, "r²SCAN+rVV10": 0.22, "optB88-vdW": 0.47, "RPBE": 0.75}, {"member": "Ru(0001)", "rev-vdW-DF2": -0.02, "r²SCAN+rVV10": -0.05, "optB88-vdW": 0.07, "RPBE": 0.17}, {"member": "W(110)", "rev-vdW-DF2": -0.36, "r²SCAN+rVV10": -0.45, "optB88-vdW": -0.32, "RPBE": -0.26}], "agreement": {"margin": 0.05, "all methods but RPBE": {"on_each_member's_sign": {"agree": 5, "disagree": 0, "too_close_to_tell": 1}, "on_each_pair's_order": {"agree": 14, "disagree": 0, "too_close_to_tell": 1}}, "all methods": {"on_each_member's_sign": {"agree": 5, "disagree": 0, "too_close_to_tell": 1}, "on_each_pair's_order": {"agree": 14, "disagree": 0, "too_close_to_tell": 1}}, "r²SCAN+rVV10 against rev-vdW-DF2": {"on_each_member's_sign": {"agree": 5, "disagree": 0, "too_close_to_tell": 1}, "on_each_pair's_order": {"agree": 14, "disagree": 0, "too_close_to_tell": 1}, "mean_difference": -0.045, "mean_absolute_difference_as_percent_of_the_mean_size": 16.3, "mean_absolute_difference_in_changes_between_members_as_percent_of_their_mean_size": 14.5}, "optB88-vdW against rev-vdW-DF2": {"on_each_member's_sign": {"agree": 5, "disagree": 0, "too_close_to_tell": 1}, "on_each_pair's_order": {"agree": 14, "disagree": 0, "too_close_to_tell": 1}, "mean_difference": 0.0783, "mean_absolute_difference_as_percent_of_the_mean_size": 17.9, "mean_absolute_difference_in_changes_between_members_as_percent_of_their_mean_size": 6.0}, "RPBE against rev-vdW-DF2": {"on_each_member's_sign": {"agree": 5, "disagree": 0, "too_close_to_tell": 1}, "on_each_pair's_order": {"agree": 14, "disagree": 0, "too_close_to_tell": 1}, "mean_difference": 0.237, "mean_absolute_difference_as_percent_of_the_mean_size": 54.0, "mean_absolute_difference_in_changes_between_members_as_percent_of_their_mean_size": 29.2}}}, {"quantity": "the barrier, as the rise from the reactants to the highest of them, the top and the products, in eV", "methods_and_checks": ["Plane-wave PAW DFT. rev-vdW-DF2 made the structures and vibrations, from starts that learned potentials proposed, and r²SCAN+rVV10, optB88-vdW and RPBE are single points on those structures. optB88-vdW is close kin to rev-vdW-DF2, so their agreement shows little, and RPBE has no dispersion, so it binds large fragments too weakly. A star marks what is adsorbed. Each fragment is alone in its cell on a clean face, where a film that grows is crowded and rough. Energies are electronic, with no zero-point energy unless they say so. Against 15 barriers of small molecules on Ru, Rh, Ir and NiAl, derived from measurements (three are those of functionals that match molecular beams, one of them RPBE), the mean absolute error was 0.41 eV (46% of the mean size) in rev-vdW-DF2, 0.50 (55%) in r²SCAN+rVV10, 0.35 (39%) in optB88-vdW and 0.16 (18%) in RPBE. On average rev-vdW-DF2 put the 7 from the gas 0.56 eV (77%) too low, the 5 splittings on the surface 0.29 eV (31%) too low and the 3 recombinations 0.28 eV (22%) too high. In rev-vdW-DF2, 29 differences between them of over 0.2 eV (0.87 on average) were 58% off, and 86% had the right sign. So rev-vdW-DF2 missed our pass mark (0.2 eV and 25%, with differences under 50% off and 85% right in sign). RPBE met it. Trends between faces are barely tested. No measured case had a halogen, a precursor or a large ligand, or was on Mo or a silicide."], "members": [{"member": "Co(0001)", "rev-vdW-DF2": 1.19, "r²SCAN+rVV10": 1.29, "optB88-vdW": 1.3, "RPBE": 1.62}, {"member": "CoAl(110)", "rev-vdW-DF2": 1.37, "r²SCAN+rVV10": 1.38, "optB88-vdW": 1.49, "RPBE": 1.55}, {"member": "Cu(111)", "rev-vdW-DF2": 1.63, "r²SCAN+rVV10": 1.64, "optB88-vdW": 1.67, "RPBE": 1.88}, {"member": "Rh(111)", "rev-vdW-DF2": 1.18, "r²SCAN+rVV10": 1.16, "optB88-vdW": 1.3, "RPBE": 1.39}, {"member": "Ru(0001)", "rev-vdW-DF2": 0.83, "r²SCAN+rVV10": 0.83, "optB88-vdW": 0.95, "RPBE": 1.02}, {"member": "W(110)", "rev-vdW-DF2": 0.69, "r²SCAN+rVV10": 0.69, "optB88-vdW": 0.77, "RPBE": 0.79}], "agreement": {"margin": 0.05, "all methods but RPBE": {"on_each_member's_sign": {"agree": 6, "disagree": 0}, "on_each_pair's_order": {"agree": 14, "disagree": 0, "too_close_to_tell": 1}}, "all methods": {"on_each_member's_sign": {"agree": 6, "disagree": 0}, "on_each_pair's_order": {"agree": 13, "disagree": 1, "too_close_to_tell": 1}}, "r²SCAN+rVV10 against rev-vdW-DF2": {"on_each_member's_sign": {"agree": 6, "disagree": 0}, "on_each_pair's_order": {"agree": 14, "disagree": 0, "too_close_to_tell": 1}, "mean_difference": 0.0167, "mean_absolute_difference_as_percent_of_the_mean_size": 2.0, "mean_absolute_difference_in_changes_between_members_as_percent_of_their_mean_size": 10.1}, "optB88-vdW against rev-vdW-DF2": {"on_each_member's_sign": {"agree": 6, "disagree": 0}, "on_each_pair's_order": {"agree": 14, "disagree": 0, "too_close_to_tell": 1}, "mean_difference": 0.0983, "mean_absolute_difference_as_percent_of_the_mean_size": 8.6, "mean_absolute_difference_in_changes_between_members_as_percent_of_their_mean_size": 8.4}, "RPBE against rev-vdW-DF2": {"on_each_member's_sign": {"agree": 6, "disagree": 0}, "on_each_pair's_order": {"agree": 13, "disagree": 1, "too_close_to_tell": 1}, "mean_difference": 0.227, "mean_absolute_difference_as_percent_of_the_mean_size": 19.7, "mean_absolute_difference_in_changes_between_members_as_percent_of_their_mean_size": 29.7}}}]}